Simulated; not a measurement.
{"formula": "KSnAsTe3", "space_group": "P2_1/m", "property": "relaxed structure and formation energy", "method": {"name": "r²SCAN+rVV10", "program": "dft"}, "notes": ["The values with spin–orbit coupling rest on a further run, with no atom moved. All the others leave it out.", "The hull is built from a list of measured and predicted phases of these elements, in the same method. Most of those were relaxed by a learned potential and then loosely by DFT, which in a few left the potential's cell as it was.", "A label such as Te1 counts that element's sites, in the structure's order.", "Our list of phases has no other structure of this formula, so none was compared."], "caution": "Some of these results are doubtful; see the notes after them.", "values": {"formation_energy_eV_per_atom": -0.412, "energy_above_hull_meV_per_atom": 67, "cohesive_energy_eV_per_atom": 2.91, "band_gap_eV": 0.37, "gap_is_direct": false, "least_direct_gap_eV": 0.6, "density_g_per_cm3": 5.01, "volume_Å3_per_atom": 33.97, "magnetic_order": "none", "formation_energy_with_spin_orbit_eV_per_atom": -0.406, "band_gap_with_spin_orbit_eV": 0.32, "least_direct_gap_with_spin_orbit_eV": 0.51, "dimensions_of_bonding": 3, "is_polar": false, "nearest_neighbours_Å": {"As–Te": 2.71, "Sn–Te": 2.87, "K–Sn": 3.54}, "neighbours": {"K": "1 Sn at 3.54 Å, 7 Te at 3.55 to 3.84 Å and 2 K at 4.25 Å", "Sn": "3 Te (1 at 2.87 and 2 at 2.93 Å), 2 Sn at 3.14 Å and 1 K at 3.54 Å", "As": "6 Te at 2.71 to 3.13 Å", "Te1": "1 Sn at 2.87 Å, 2 As at 2.94 Å and 2 K at 3.71 Å", "Te2": "3 As (1 at 2.71 and 2 at 2.90 Å) and 2 K at 3.55 Å", "Te3": "2 Sn at 2.93 Å, 1 As at 3.13 Å and 3 K (1 at 3.68 and 2 at 3.84 Å)"}, "lowest_mixture_of_other_formulas": [{"formula": "K2SnTe5", "space_group": "I4/mcm", "share_of_atoms": 0.667, "formation_energy_eV_per_atom": -0.649, "structure_is_from": "the Materials Project"}, {"formula": "SnTe", "space_group": "Fm-3m", "share_of_atoms": 0.167, "formation_energy_eV_per_atom": -0.283, "structure_is_from": "the Materials Project"}, {"formula": "As", "share_of_atoms": 0.167}], "energy_above_that_mixture_meV_per_atom": 67}, "structure": {"cell": {"a": 9.16, "b": 4.254, "c": 11.085, "beta": 109.3}, "sites": [["K", "2e", 0.2209, 0.25, 0.2653], ["Sn", "2e", 0.1316, 0.25, 0.5522], ["As", "2e", 0.6371, 0.25, 0.1464], ["Te", "2e", 0.1293, 0.25, 0.8103], ["Te", "2e", 0.5891, 0.25, 0.8915], ["Te", "2e", 0.6419, 0.25, 0.4297]], "relaxed_in": "r²SCAN+rVV10", "before_relaxation": {"source": "a guess, made by putting other elements into a known structure and scaling its cell", "space_group": "P2_1/m", "cell": {"a": 9.382, "b": 4.216, "c": 11.626, "beta": 111.85}, "sites": [["K", "2e", 0.229, 0.25, 0.2761], ["Sn", "2e", 0.1272, 0.25, 0.5581], ["As", "2e", 0.6331, 0.25, 0.1508], ["Te", "2e", 0.1295, 0.25, 0.7943], ["Te", "2e", 0.5972, 0.25, 0.899], ["Te", "2e", 0.66, 0.25, 0.4186]]}}, "notes_on_the_results": {"notes": ["DFT reaches this structure both by itself and after a learned potential has taken the relaxation's first steps. No distortion of lower symmetry was looked for, except any that an order of spins or orbitals brings, so the crystal may be unstable against one.", "With a gap as narrow as this crystal's, r²SCAN+rVV10 can put the wrong valley lowest, as it does in Ge.", "Through its 2 As, Te1 shares an edge with 1 Te, and corners with 8 Te (Te–As–Te 92 to 179°). Through its 3 As, Te2 shares edges with 3 Te, and corners with 9 Te (Te–As–Te 85 to 179°). Through its 1 As, Te3 shares corners with 5 Te (Te–As–Te 85 to 172°). That count leaves out K and Sn.", "The formation energy is relative to bcc K, grey Sn, grey As and trigonal Te.", "No moments survive from a start with parallel spins.", "The band gap is indirect, from a point near k = (0, 0.04, 0) to a point near k = (0.4, 0, −0.6). The least direct gap lies at a point near k = (0.02, 0, −0.2). Here k is in the reciprocal axes of the conventional cell.", "In r²SCAN+rVV10, a gap as narrow as this crystal's is often half the real one, or less."], "on_the_method": {"known_error": "On compounds with a large volume per atom in our tests, it missed measured formation enthalpies by 0.06 eV per atom and volumes by 1.7% on average. Its competing phases and elements may have used any of our builds. Put on one zero, their energies agreed within 0.13 meV per atom in nine of ten, but about one magnetic run in fifty ended in another state."}}, "run_times": {"relaxation_and_ground_state": ["The learned potential PET-MAD, first guess at the structure, which DFT may not use (12 atoms): 13 s on 4 vCPUs (AMD EPYC).", "r²SCAN+rVV10 single point, 4 runs (12 atoms): from 15 s (36 k-points) to 29 s (30 k-points, spin-polarised) on 4 vCPUs (Intel Xeon), summing to 88 s.", "r²SCAN+rVV10 single point, 2 runs (12 atoms): 5 s (100 k-points) and 9 s (36 k-points, spin-polarised, light settings) on 16 vCPUs.", "r²SCAN+rVV10 relaxation, 3 runs (12 atoms): from 7 s (30 k-points, 7 steps) to 25 s (48 k-points, 10 steps) on 16 vCPUs, summing to 40 s.", "r²SCAN+rVV10 single point with band energies, 4 runs (12 atoms, 60 k-points): from 6 s (bands at 117 k-points) to 17 s (bands at 64 k-points) on 16 vCPUs, summing to 45 s.", "r²SCAN+rVV10+SOC single point with band energies (12 atoms, 36 k-points, bands at 15 k-points): 10 s on 16 vCPUs (AMD EPYC).", "Together these used 36 vCPU-minutes."]}}